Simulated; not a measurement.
{"formula": "NdOs2Si2", "space_group": "I4/mmm", "property": "surface energy and work function", "of": {"face": "(1 0 1)", "termination": "Si, with Os at 0.45 Å beneath it as cut"}, "method": {"name": "r²SCAN on a slab", "program": "our DFT code", "known_error": "In our r²SCAN tests, work functions were 0.2 eV too low on average and up to 0.7 (37 faces of 16 crystals), and five elements' mean surface energies within 21% of measurement; compounds' are untested."}, "notes": ["The surface stress is rough: in our test on one face of a metal, it went from 0.8 to 1.9 N/m with the mesh and the thickness.", "The slab is bare and stoichiometric. A learned potential (PET-OMat) chose its cut and starting positions, from which r²SCAN relaxed it. A reconstruction may have been missed, and no other thickness was tried.", "The values leave out spin–orbit coupling.", "The remaining notes are on the crystal's structure and ground state.", "Nd is calculated as trivalent, with its 4f electrons held in the core, so their moment and levels are left out. Its PAW file is pslibrary's, regenerated with an added f projector that was set by agreement with VASP.", "The ground state's values with spin–orbit coupling are our DFT code's without it, plus the changes that VASP finds in r²SCAN, since our DFT code can't add it with our PAW files that hold 4f electrons in the core."], "structure": {"cell": {"a": 4.201, "c": 9.852}, "sites": [["Nd", "2a", 0, 0, 0], ["Os", "4d", 0, 0.5, 0.25], ["Si", "4e", 0, 0, 0.3658]], "relaxed_in": "r²SCAN", "starting_structure": "a calculated one from the Materials Project", "slab": {"atoms": 20, "thickness_A": 15.5, "surface_cell": {"a": 4.2, "b": 5.75, "gamma": 111.4}}}, "values": {"surface_energy_J_per_m2": 2.42, "work_function_eV": 4.81, "tensile_surface_stress_averaged_over_directions_N_per_m": 1.2, "outer_atoms_move_out_from_slab_middle_A": {"Si": -0.02}}, "ground_state": {"method": "r²SCAN", "program": "our DFT code", "energy_above_hull_meV_per_atom": 0, "magnetic_order_without_4f_moments": "none"}, "notes_on_the_results": {"notes": ["The cut breaks 17.8 Nd–Si (3.25 Å), 8.9 Nd–Os (3.24 Å), 8.9 Os–Os (2.97 Å), 8.9 Os–Si (2.39 Å) and 4.4 Si–Si (2.64 Å) bonds per nm², for the two new faces together.", "Another cut of this face gives 2.51 J/m²."]}, "run_times": {"this_property": ["The learned potential PET-OMat, first guess at the structure, which DFT may not use (5 atoms): 11 s on 4 vCPUs (AMD EPYC).", "The learned potential PET-OMat, screening and relaxations of candidate slabs, 3 runs (at most 112 atoms): from 30 s (1 face) to 96 s (12 faces) on 16 vCPUs (AMD EPYC), summing to 2.7 min.", "Our DFT code, r²SCAN relaxation in a fixed cell, 5 runs (cell with vacuum): from 19 s (15 atoms, 81 k-points, 5 steps) to 76 s (40 atoms, 35 k-points, 5 steps) on 16 vCPUs (AMD EPYC), summing to 3.6 min.", "Our DFT code, r²SCAN single point, 4 runs: from 32 s to 59 s (both of those: 5 atoms, 2,366 k-points) on 4 vCPUs (AMD EPYC), summing to 3.0 min.", "Our DFT code, r²SCAN single point, 6 runs: from 21 s (10 atoms, 1,400 k-points) to 77 s (40 atoms, 70 k-points, cell with vacuum) on 16 vCPUs (AMD EPYC), summing to 4.7 min.", "Together these used 3.2 vCPU-hours.", "These runs were for 5 cuts of its faces together."]}}